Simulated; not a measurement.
{"material": "amorphous La₁O₀.₉₁N₀.₃₉ on GaN", "family": "amorphous insulators on GaN and silicon carbide", "design": {"channel": "GaN", "host": "La", "guest": null, "share": 0.3, "nitrogen": 0.3}, "what": "band alignment of amorphous La₁O₀.₉₁N₀.₃₉ on GaN(0001)", "method": "The line-up is the mean of 10 stacks in r²SCAN, and the insulator's edges are the median of 6 vibrating cells in dielectric-dependent PBE0. All were quenched with the learned potential PET-MAD. The channel's edges are HSE06's, with spin–orbit coupling. The code is our DFT code, but for the channel's lattice and spin–orbit shift and the permittivity, which are VASP's. The interfaces are abrupt, with no interlayer. A stack has a gap if r²SCAN gives it over 0.3 eV at its one k-point. The others are averaged in, and the barriers are unsound if they are the majority. The optical permittivity is from r²SCAN in VASP.", "check_against_measurements": {"summary": "Barriers for holes were compared with 18 photoemission values from three groups, mostly of simple oxides on GaN. A change of insulator within one group's values was 0.63 eV off, against 1.03 eV for predicting no change, but among the metal oxides alone it was hardly better than predicting no change. Barriers for electrons failed the same check (1.6 eV off, no better than no change), and oxynitrides, the interface's own dipole and the other properties are unchecked.", "properties": {"barrier for holes": {"bar": "missed, with an error in a change of 0.63 eV, where 0.5 was allowed and predicting no change gives 1.03", "least_change_taken_as_resolved": "0.65 eV"}}, "failed": {"barrier for electrons": "an error in a change of 1.63 eV, against a bar of 0.50 and 1.60 for predicting no change"}}, "known_limit": "Against 12 measured cases on GaN and SiC, ten of this method's conduction edges were within about 0.8 eV, as often high as low. MgO's was about 3 eV too low, and that of an oxide of Al and Ti 1.5 eV too high. So a change in the barrier for electrons between insulators was no better than predicting none.", "caveats": ["By our own rule, a cell is partly crystallised if its cations' strongest Bragg peak is over half a perfect crystal's. Glassy ones have 0.15 to 0.4 of it, and some lie between.", "The hybrid's gaps of these glasses can miss those of real films by about 2 eV either way. Silica's is 9.9 eV against a measured 8.9 (Afanas'ev and Stesmans, 2000), and MgO's barriers on GaN are 2.3 eV for holes and 0.1 for electrons, against a measured 1.2 and 2.8 (Supardan and colleagues, 2019)."], "against_photoemission": "This very pair wasn't compared. In the check's La₂O₃ on GaN, the barrier for holes is 0.97 eV below one group's measured value. Nitrogen moves the valence edge, and this design may miss by another amount.", "percent_of_stacks_with_a_gap": 80.0, "channel_gap_ev": 3.154, "values": {"electron_barrier_ev": 0.331, "hole_barrier_ev": -0.686, "insulator_gap_ev": 2.8, "density_g_cm3": 5.761, "optical_permittivity": 4.998}, "standard_errors_of_sampling": {"electron_barrier_ev": 0.162, "hole_barrier_ev": 0.129, "insulator_gap_ev": 0.118, "density_g_cm3": 0.041, "optical_permittivity": 0.052}, "partly_crystallised_but_counted_with_the_rest": {"stacks": "3 of 10", "cells_of_the_glass": "2 of 6"}, "definitions": "The barrier for holes is the channel's valence edge less the insulator's, and that for electrons is the insulator's conduction edge less the channel's. By our own rule, the glass's valence edge passes over one filled level for every 20 anions, which in oxides usually puts it 0.2 to 0.7 eV under the highest, and with nitrogen can put it further. Its conduction edge passes over up to as many empty levels that are spread over fewer than ten atoms.", "run_times": ["r²SCAN and HSE06 on the channel's crystal in our DFT code (4 atoms): 11 s on 16 vCPUs (Intel Xeon).", "melt, quench and vibrations of the glass with PET-MAD, 6 runs (92 atoms): 809 to 1,671 s each on 4 vCPUs (AMD EPYC, Intel Xeon).", "r²SCAN relaxation of the glass in our DFT code, 6 runs (92 atoms): 412 to 1,314 s each on 16 vCPUs (AMD EPYC).", "levels of the glass in our DFT code, once with HSE06 and twice with dielectric-dependent PBE0, 6 runs (92 atoms): 327 to 481 s each on 16 vCPUs (AMD EPYC).", "melt and quench of the insulator on the channel with PET-MAD, 10 runs (275 atoms): 1,224 to 1,689 s each on 16 vCPUs (AMD EPYC).", "r²SCAN relaxation of the stack in our DFT code, 10 runs (365 atoms): 726 to 2,485 s each on 16 vCPUs (AMD EPYC, Intel Xeon)."]}